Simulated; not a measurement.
{"formula": "Cs2KMn(CN)6", "space_group": "P2_1/c", "property": "electric field gradients and quadrupole couplings", "method": {"name": "r²SCAN", "program": "dft", "known_error": "In our tests on 74 crystals, none a known magnet or with a U, 83 quadrupole couplings lay typically 10% from the measured ones, but small ones can be far off, and in four salts with nearly degenerate d orbitals Fe's Mössbauer splittings were mostly 1.6 to 3 times too large."}, "notes": ["The gradients are for atoms at rest. Vzz is the tensor's principal value of largest size. A coupling is the size of eQVzz/h, for the isotope's tabulated quadrupole moment Q (Stone, IAEA, INDC(NDS)-0833, 2021). A site's number counts its element's sites in the structure's order.", "The gradients are those of the magnetic state, whose order, uneven filling of the orbitals or slight distortion can give a site a gradient or an asymmetry that the structure's symmetry forbids. Where it makes a site's atoms differ, the largest is given. An NQR line leaves out the hyperfine field of that order, which would split it.", "The remaining notes are on the crystal's structure and ground state.", "r²SCAN can choose the wrong magnetic order, or give one to a crystal that really has none."], "caution": "Some of these results are doubtful; see the notes after them.", "structure": {"cell": {"a": 7.67, "b": 8.234, "c": 13.417, "beta": 123.38}, "sites": [["Cs", "4e", 0.2164, 0.0755, 0.7438], ["K", "2a", 0, 0, 0], ["Mn", "2d", 0.5, 0, 0.5], ["C", "4e", 0.2581, 0.1283, 0.4673], ["C", "4e", 0.3299, 0.7002, 0.9554], ["C", "4e", 0.4082, 0.0228, 0.3317], ["N", "4e", 0.1121, 0.2033, 0.4454], ["N", "4e", 0.2263, 0.6838, 0.4273], ["N", "4e", 0.3546, 0.0395, 0.2325]], "relaxed_in": "r²SCAN", "starting_structure": "a measured one from the Crystallography Open Database"}, "values": {"sites": {"Cs": {"Vzz_1e21_V_per_m2": -2.91, "asymmetry": 0.66, "isotope": "133Cs", "quadrupole_coupling_size_MHz": 0.241, "highest_NQR_line_MHz": 0.049}, "K": {"Vzz_1e21_V_per_m2": 0.59, "asymmetry": 0.88, "isotope": "39K", "quadrupole_coupling_size_MHz": 0.861, "highest_NQR_line_MHz": 0.483}, "Mn": {"Vzz_1e21_V_per_m2": 11.7, "asymmetry": 0.32, "Vzz_axis": "at 89° to its shortest bond (to C)", "isotope": "55Mn", "quadrupole_coupling_size_MHz": 93.2, "highest_NQR_line_MHz": 27.4}, "C1": {"Vzz_1e21_V_per_m2": -6.05, "asymmetry": 0.0}, "C2": {"Vzz_1e21_V_per_m2": -6.02, "asymmetry": 0.01}, "C3": {"Vzz_1e21_V_per_m2": -6.03, "asymmetry": 0.02}, "N1": {"Vzz_1e21_V_per_m2": -7.98, "asymmetry": 0.29, "isotope": "14N", "quadrupole_coupling_size_MHz": 3.95, "highest_NQR_line_MHz": 3.24}, "N2": {"Vzz_1e21_V_per_m2": -7.99, "asymmetry": 0.1, "isotope": "14N", "quadrupole_coupling_size_MHz": 3.95, "highest_NQR_line_MHz": 3.06}, "N3": {"Vzz_1e21_V_per_m2": -8.12, "asymmetry": 0.13, "isotope": "14N", "quadrupole_coupling_size_MHz": 4.01, "highest_NQR_line_MHz": 3.14}}}, "ground_state": {"method": "r²SCAN", "program": "dft", "energy_above_hull_meV_per_atom": 135, "magnetic_order": "ferromagnetic", "kind_of_order_is_decided_in_this_method": false}, "notes_on_the_results": {"notes": ["By Löwdin's projections, Mn's d orbitals hold 5.51 electrons, and dxy + dx²−y² − (dxz + dyz)/2 − dz² is +0.64, with z along the axis of Vzz. These counts move charge from anions to cations, so they compare only between sites with like neighbours, and to about 0.03 electron. A positive imbalance makes Vzz more positive, but uneven p orbitals, which aren't counted, often outweigh it.", "Where the asymmetry is near 1, Vzz's sign and axis say little.", "The remaining notes are on the crystal's structure and ground state.", "The magnetic order is undecided, since the lowest states are too close to rank with confidence. The spins lie 7.7 Å or more apart and hardly couple, so they would be paramagnetic at all but the lowest temperatures.", "Without a U, the gap in r²SCAN of a compound with moments on an open d shell can be several times too narrow."]}, "run_times": {"this_property": ["r²SCAN single point with electric field gradients (32 atoms, 72 k-points, spin-polarised): 2.5 min on 16 vCPUs (AMD EPYC).", "r²SCAN single point (32 atoms, 72 k-points, spin-polarised): 2.6 min on 16 vCPUs (AMD EPYC).", "Together these used 83 vCPU-minutes."]}}